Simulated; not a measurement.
{"formula": "Hf2Ta5Co6", "space_group": "R-3m", "property": "relaxed structure and formation energy", "method": {"name": "r²SCAN", "program": "dft", "known_error": "On magnetic metals in our tests, it missed measured formation enthalpies by 0.08 eV per atom and volumes by 2% on average. Its competing phases and elements may have used any of our builds. Put on one zero, their energies agreed within 0.13 meV per atom in nine of ten, but about one magnetic run in fifty ended in another state."}, "notes": ["A learned potential took the relaxation's first steps, and DFT finished it. No distortion of lower symmetry was looked for, except any that an order of spins or orbitals brings, so the crystal may be unstable against one.", "The values with spin–orbit coupling rest on a further run, with no atom moved and the spins started along c. All the others leave it out.", "The hull is built from a list of measured and predicted phases of these elements, in the same method. Most of those were relaxed by a learned potential and then loosely by DFT, which in a few left the potential's cell as it was.", "In our tests the cohesive energies of 22 transition metals missed by 0.4 eV per atom on average, and a compound carries its elements' errors in proportion.", "The states at the Fermi level are averaged over about 0.1 eV.", "A label such as Ta1 counts that element's sites, in the structure's order.", "The formation energy is relative to hcp Hf, bcc Ta and ferromagnetic fcc Co (lower in r²SCAN than its usual form).", "Our list of phases has no other structure of this formula, so none was compared.", "r²SCAN puts the magnetic metals Cr, Fe and Co too low in energy beside many of their compounds, so one that has been made can seem unstable, most of all where that element is among its competing phases. In our tests, the formation energies of CoSb, Co₂P, Zr₂Co, HfCo₂, FeGe, FeSi and Cr₃Si lay about 0.1 to 0.2 eV per atom above measured ones, but those of Pt's alloys with Cr or Fe (CrPt₃, FePt, FePt₃ and Fe₃Pt) lay about as far below.", "r²SCAN can give a metal moments that are too large, or that the real one lacks, and can choose the wrong order."], "caution": "Some of these results are doubtful; see the notes after them.", "values": {"formation_energy_eV_per_atom": -0.157, "energy_above_hull_meV_per_atom": 107, "cohesive_energy_eV_per_atom": 6.38, "band_gap_eV": 0.0, "states_at_fermi_level_per_eV_per_atom": 0.88, "unenhanced_sommerfeld_coefficient_mJ_per_K2_per_mol_of_atoms": 2.07, "density_g_per_cm3": 14.05, "volume_Å3_per_atom": 14.68, "magnetic_order": "antiferromagnetic", "kind_of_order_is_decided_in_this_method": true, "net_moment_μB_per_formula_unit": 0.0, "formation_energy_with_spin_orbit_eV_per_atom": -0.164, "band_gap_with_spin_orbit_eV": 0.0, "states_at_fermi_level_with_spin_orbit_per_eV_per_atom": 0.89, "dimensions_of_bonding": 3, "is_polar": false, "nearest_neighbours_Å": {"Co–Co": 2.42, "Ta–Co": 2.52, "Ta–Ta": 2.7, "Hf–Co": 2.79}, "neighbours": {"Hf": "6 Co (3 at 2.79 and 3 at 2.80 Å), 3 Hf at 2.88 Å and 6 Ta (3 at 3.17 and 3 at 3.19 Å)", "Ta1": "6 Co at 2.52 Å and 6 Ta at 2.90 Å [icosahedron]", "Ta2": "9 Co (3 at 2.72 and 6 at 3.04 Å) and 7 Ta (1 at 2.77, 3 at 2.90 and 3 at 2.94 Å)", "Ta3": "2 Ta at 2.70 and 2.77 Å, 6 Co at 2.70 Å and 6 Hf (3 at 3.17 and 3 at 3.19 Å)", "Co": "4 Co (2 at 2.42 and 2 at 2.57 Å), 6 Ta at 2.52 to 3.04 Å and 2 Hf at 2.79 and 2.80 Å [icosahedron]"}, "lowest_mixture_of_other_formulas": [{"formula": "TaCo", "space_group": "Pm-3m", "share_of_atoms": 0.462, "formation_energy_eV_per_atom": -0.207, "structure_is_from": "the Materials Project"}, {"formula": "HfCo", "space_group": "Pm-3m", "share_of_atoms": 0.308, "formation_energy_eV_per_atom": -0.412, "structure_is_from": "the Materials Project"}, {"formula": "Ta2Co", "space_group": "I4/mcm", "share_of_atoms": 0.231, "formation_energy_eV_per_atom": -0.18, "structure_is_from": "the Materials Project"}], "energy_above_that_mixture_meV_per_atom": 107}, "structure": {"cell": {"a": 4.993, "c": 26.525}, "sites": [["Hf", "6c", 0, 0, 0.1659], ["Ta", "3a", 0, 0, 0], ["Ta", "6c", 0, 0, 0.3445], ["Ta", "6c", 0, 0, 0.4491], ["Co", "18h", 0.1617, 0.8383, 0.7432]], "relaxed_in": "r²SCAN", "before_relaxation": {"source": "a calculated one, made by putting other elements into a structure from the Materials Project or the Crystallography Open Database and relaxing it with the learned potential PET-OMat", "space_group": "R-3m", "cell": {"a": 5.006, "c": 26.585}, "sites": [["Hf", "6c", 0, 0, 0.1659], ["Ta", "3a", 0, 0, 0], ["Ta", "6c", 0, 0, 0.3433], ["Ta", "6c", 0, 0, 0.4485], ["Co", "18h", 0.163, 0.837, 0.7432]]}}, "notes_on_the_results": {"notes": ["In its magnetic order, a distortion strains the crystal by up to 1.0% and shifts atoms by up to 0.04 Å, which is averaged out in the structure that is given."]}, "run_times": {"relaxation_and_ground_state": ["The learned potential PET-OMat, first guess at the structure, which DFT may not use (13 atoms): 8 s on 4 vCPUs (AMD EPYC).", "r²SCAN single point, 9 runs: from 15 s (13 atoms, 196 k-points, light settings) to 6.6 min (26 atoms, 128 k-points, spin-polarised, light settings) on 4 vCPUs, summing to 14 min.", "r²SCAN single point, 12 runs (spin-polarised): from 15 s (13 atoms, 196 k-points, light settings) to 4.8 min (13 atoms, 500 k-points) on 16 vCPUs, summing to 15 min.", "r²SCAN single point, 4 runs (26 atoms, 128 k-points, spin-polarised, light settings): 4 to 5 s each on one H100 GPU, summing to 18 s.", "r²SCAN relaxation, 4 runs (13 atoms, 242 k-points): from 23 s (6 steps) to 78 s (spin-polarised, 7 steps) on 16 vCPUs (Intel Xeon), summing to 4.1 min.", "r²SCAN relaxation, 2 runs (spin-polarised): 7 s (26 atoms, 100 k-points, 7 steps) and 19 s (13 atoms, 242 k-points, 13 steps) on one H100 GPU.", "r²SCAN single point with band energies (26 atoms, 250 k-points, bands at 184 k-points, spin-polarised): 2.5 min on 16 vCPUs (AMD EPYC).", "r²SCAN single point with density of states (26 atoms, 54 k-points, 432-point k-mesh for the density of states, spin-polarised): 79 s on 16 vCPUs (Intel Xeon).", "r²SCAN+SOC single point with density of states (26 atoms, 54 k-points, 432-point k-mesh for the density of states): 6.5 min on 16 vCPUs (Intel Xeon).", "Together these used 8.9 vCPU-hours and 44 s of an H100."]}}